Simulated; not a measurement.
{"formula": "ZrNb2P", "space_group": "Cmcm", "property": "optical response and colour of a metal", "method": {"name": "r²SCAN", "program": "our DFT code", "known_error": "In our tests on 21 metals, its reflectance near 633 nm missed the measured one by 4 percentage points in the median, but by 19 to 28 in copper, TiN and AuAl₂, and in an earlier test by 38 in VN."}, "notes": ["The spectrum is that of independent particles, without local fields or spin–orbit coupling. The free electrons' damping isn't calculated, but taken as 0.1 eV. The transitions between bands are smeared by 0.1 eV, and their lifetimes, which would smooth peaks and dips, are left out.", "A reflectance is a flat surface's at normal incidence, and the colour is that of its mirror reflection in daylight. They and ε are means over polarisations. The film is free-standing and has that mean ε, and the sunlight is AM1.5G. The sphere is far smaller than the wavelength, and a value for a range is a mean over photon energy.", "The lowest plasmon is taken as the first energy at which ε₁ rises through zero with an ε₂ under 2, or under 5 if that zero is sharp. The strongest peak of energy loss can lie far higher. Over 8 eV ε₁ often grazes zero, so the plasmon can be many eV wide, and another zero could have counted. Its energy hasn't been tested against measurement."], "structure": {"cell": {"a": 3.536, "b": 9.983, "c": 8.027}, "sites": [["Zr", "4c", 0, 0.0416, 0.25], ["Nb", "8f", 0, 0.3497, 0.0535], ["P", "4c", 0, 0.7549, 0.25]], "relaxed_in": "r²SCAN", "starting_structure": "a calculated one from the Alexandria database"}, "values": {"unscreened_plasma_energy_of_free_electrons_eV": 3.76, "least_unscreened_plasma_energy_over_polarisations_eV": 3.49, "polarisation_of_plasmon_and_onset": "along c", "lowest_plasmon_eV": 19.45, "interband_onset_eV": null, "reflectance_percent": {"450 nm": 51, "550 nm": 52, "633 nm": 54, "650 nm": 55}, "permittivity_at_633_nm": {"ε1": 3.5, "ε2": 23}, "interband_ε2": {"0.5 eV": 35, "0.75 eV": 36, "1 eV": 33, "1.25 eV": 31, "1.5 eV": 29, "2 eV": 22, "3 eV": 17, "5 eV": 12}, "colour_CIELAB": {"L*": 77, "a*": 0, "b*": 1, "C*": 1}, "sunlight_absorbed_by_an_opaque_piece_percent": 44, "daylight_through_a_10_nm_film_percent": 20, "width_of_hyperbolic_range_eV": 0.0, "absorption_of_a_small_sphere_in_water_um2_per_um3": {"400 to 700 nm": 12, "700 to 1350 nm": 4.1}, "mean_interband_ε2_from_800_to_2500_nm": 33}, "ground_state": {"method": "r²SCAN", "program": "our DFT code", "energy_above_hull_meV_per_atom": 31, "magnetic_order": "none"}, "repeats": [{"of": "a metal's optical spectrum", "report": ["Where the record gives no value, any figure that this repeat has for it isn't a value either.", "Optical spectrum by independent particles, in VASP with r²SCAN, on the structure that r²SCAN relaxed in our DFT code, without local fields or spin–orbit coupling. It takes from our DFT code what the highest bands add to ε₁. The free electrons' damping isn't calculated, but taken as 0.1 eV. VASP smears the transitions by 0.25 eV, against 0.1 in our DFT code, so more of the lowest ones' absorption can show at 0.5 eV.", "The free electrons' plasma energy is 3.62 eV (3.8 along a, 3.2 along b and 3.8 along c). The plasmon is given for light polarised along c, where the crystal conducts best. That polarisation's ε₁ first rises through zero at 0.62 eV, but with an ε₂ of 35 that is too damped to count as a plasmon. The lowest zero that is sharp, or has little loss, is the plasmon at 19.45 eV.", "The transitions between bands give a mean ε₂ of 38 at 0.5 eV, 34 at 1 eV, 23 at 2 eV, 17 at 3 eV and 12 at 5 eV. For light polarised along c, their ε₂ is already over 1 at 0.3 eV, the lowest energy that is looked at, so no onset is given. A clear window, in which it stays under 1 just above the plasmon, is looked for only where the plasmon lies under 5 eV.", "At 633 nm (1.96 eV) the mean ε is 4.4 + 24i, which carries no surface plasmon at this wavelength, so that the quality −ε₁/ε₂ counts as 0, and a flat surface reflects 54%, as a mean over polarisations. By axis it reflects 54% along a, 55% along b and 52% along c, a contrast of 2 points by the unrounded values.", "It reflects 51% at 450 nm, 52% at 550 nm and 54% at 650 nm. In daylight that is a lightness L* of 78, with a* = 0 (red is positive and green negative) and b* = 2 (yellow is positive and blue negative), for a chroma of 2.", "An opaque piece absorbs 45% of sunlight (AM1.5G), and a free film 10 nm thick, with its ε averaged over directions, would pass 20% of daylight.", "A sphere of it in water, far smaller than the wavelength, has a cross-section for absorption, in μm² for each μm³, of 12 from 400 to 700 nm and 4.1 from 700 to 1350 nm, as means over photon energy. It has no strong, clear peak between 0.5 and 5 eV, but rises to 45 by 5 eV. The sphere's plasmon needs ε₁ near −3.5 and a small ε₂.", "From 800 to 2500 nm the transitions between bands give a mean ε₂ of 33. Within that range their ε₂ is 38 at 0.5 eV, 36 at 0.75 eV, 34 at 1 eV, 31 at 1.25 eV and 29 at 1.5 eV.", "From 3.85 eV to 4.40 eV, ε₁ is negative for one polarisation and positive for another, and that is the widest of several such stretches. But to count as hyperbolic it has to be larger in size than ε₂ in both, and no such range is 0.05 eV wide. Within that stretch it comes nearest at 4.19 eV, where ε is −1.3 + 16i along a, 0.46 + 13i along b and 1.2 + 14i along c.", "These values are from the mean of the spectra on several k-meshes, whose plasma energies are 3.5, 3.7 and 3.7 eV."]}], "notes_on_the_results": {"notes": ["The free electrons' plasma energy is 3.76 eV (3.7 along a, 3.5 along b and 4.1 along c). The plasmon is given for light polarised along c, where the crystal conducts best. That polarisation's ε₁ first rises through zero at 0.66 eV, but with an ε₂ of 37 that is too damped to count as a plasmon. The lowest zero that is sharp, or has little loss, is the plasmon at 19.45 eV.", "Up to 8 eV, the mean ε₂ of the transitions between bands has a local peak of 37 at 0.7 eV. For light polarised along c, the ε₂ of the transitions between bands is already over 1 at 0.3 eV, the lowest energy that is looked at, so no onset is given. A clear window, in which it stays under 1 just above the plasmon, is looked for only where the plasmon lies under 5 eV.", "At 633 nm, depending on the polarisation, it reflects 54% along a, 55% along b and 52% along c, a contrast of 2 points by the unrounded values.", "The absorption of a small sphere of it in water has no strong, clear peak between 0.5 and 5 eV, but rises to 45 μm² per μm³ by 5 eV. The sphere's plasmon needs ε₁ near −3.5 and a small ε₂.", "From 3.81 eV to 4.35 eV, ε₁ is negative for one polarisation and positive for another, and that is the widest of several such stretches. But to count as hyperbolic it has to be larger in size than ε₂ in both, and no such range is 0.05 eV wide. Within that stretch it comes nearest at 4.27 eV, where ε is −1.5 + 16i along a, 0.47 + 13i along b and 1.3 + 15i along c."]}, "run_times": {"this_property": ["Our DFT code, r²SCAN single point with independent-particle optics (8 atoms, 432 k-points, 216-point k-mesh for the optics, 117 bands, k·p interpolation between the k-points): 94 s on 4 vCPUs (AMD EPYC)."]}}